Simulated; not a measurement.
{"formula": "CrV2S4", "space_group": "C2/m", "property": "relaxed structure and formation energy", "method": {"name": "r²SCAN", "program": "dft", "known_error": "On magnetic metals in our tests, it missed measured formation enthalpies by 0.08 eV per atom and volumes by 2% on average. Its competing phases and elements may have used any of our builds. Put on one zero, their energies agreed within 0.13 meV per atom in nine of ten, but about one magnetic run in fifty ended in another state."}, "notes": ["A learned potential took the relaxation's first steps, and DFT finished it. No distortion of lower symmetry was looked for, except any that an order of spins or orbitals brings, so the crystal may be unstable against one.", "The hull is built from a list of measured and predicted phases of these elements, in the same method. Most of those were relaxed by a learned potential and then loosely by DFT, which in a few left the potential's cell as it was.", "In our tests the cohesive energies of 22 transition metals missed by 0.4 eV per atom on average, and a compound carries its elements' errors in proportion.", "A label such as S1 counts that element's sites, in the structure's order.", "The formation energy is relative to antiferromagnetic bcc Cr, bcc V and orthorhombic S₈.", "Our list of phases has no other structure of this formula, so none was compared.", "r²SCAN can give a metal moments that are too large, or that the real one lacks, and can choose the wrong order."], "caution": "Some of these results are doubtful; see the notes after them.", "values": {"formation_energy_eV_per_atom": -1.214, "energy_above_hull_meV_per_atom": 16, "cohesive_energy_eV_per_atom": 4.73, "band_gap_eV": 0.0, "states_at_fermi_level_per_eV_per_atom": 0.03, "unenhanced_sommerfeld_coefficient_mJ_per_K2_per_mol_of_atoms": 0.06, "density_g_per_cm3": 4.08, "volume_Å3_per_atom": 16.39, "magnetic_order": "antiferromagnetic", "kind_of_order_is_decided_in_this_method": true, "net_moment_μB_per_formula_unit": 0.0, "dimensions_of_bonding": 3, "is_polar": false, "nearest_neighbours_Å": {"V–S": 2.36, "Cr–S": 2.4}, "neighbours": {"Cr": "6 S (2 at 2.40 and 4 at 2.43 Å) and 2 V at 2.96 Å [CrS₆ octahedron]", "V": "6 S at 2.36 to 2.55 Å, 1 Cr at 2.96 Å and 2 V at 3.06 Å [VS₆ octahedron, angles 81 to 99°]", "S1": "3 V (2 at 2.36 and 1 at 2.37 Å) and 1 Cr at 2.40 Å", "S2": "2 Cr at 2.43 Å and 3 V (1 at 2.53 and 2 at 2.55 Å)"}, "shortest_distances_of_other_pairs_Å": {"Cr–Cr": 3.4}, "lowest_mixture_of_other_formulas": [{"formula": "V3S4", "space_group": "C2/m", "share_of_atoms": 0.5, "formation_energy_eV_per_atom": -1.304, "structure_is_from": "the Materials Project"}, {"formula": "Cr2VS4", "space_group": "C2/m", "share_of_atoms": 0.5, "formation_energy_eV_per_atom": -1.156, "structure_is_from": "the Materials Project"}], "energy_above_that_mixture_meV_per_atom": 16}, "structure": {"cell": {"a": 12.551, "b": 3.399, "c": 6.001, "beta": 116.35}, "sites": [["Cr", "2a", 0, 0, 0], ["V", "4i", 0.2615, 0, 0.2997], ["S", "4i", 0.1137, 0, 0.4436], ["S", "4i", 0.3672, 0, 0.0262]], "relaxed_in": "r²SCAN", "before_relaxation": {"source": "a calculated one from the Materials Project", "space_group": "C2/m", "cell": {"a": 12.522, "b": 3.29, "c": 5.846, "beta": 115.12}, "sites": [["Cr", "2a", 0, 0, 0], ["V", "4i", 0.2589, 0, 0.3183], ["S", "4i", 0.1107, 0, 0.4519], ["S", "4i", 0.3605, 0, 0.0172]]}}, "notes_on_the_results": {"notes": ["The states at the Fermi level are averaged over about 0.1 eV. Its bands overlap so little that this average may be what gives it most of them, so they and the Sommerfeld coefficient are only rough.", "Through its 6 S, Cr shares faces with 2 V, edges with 2 Cr, and corners with 12 V. Through its 6 S, V shares a face with 1 Cr, edges with 6 V, and corners with 6 Cr.", "In its magnetic order, a distortion strains the crystal by up to 0.5% and shifts atoms by up to 0.02 Å, which is averaged out in the structure that is given. Before that averaging, V has 6 S at 2.34 to 2.55 Å.", "Any gap is under 0.05 eV, as the valence and conduction bands touch or nearly do. They are at most 0.03 eV apart.", "Its bands, in r²SCAN, touch or overlap only slightly, and that functional can close a real gap."]}, "run_times": {"relaxation_and_ground_state": ["r²SCAN single point, 2 runs (7 atoms): 10 s (80 k-points, spin-polarised) and 10 s (432 k-points, light settings) on 4 vCPUs (AMD EPYC).", "r²SCAN single point, 31 runs (spin-polarised): from 5 s (7 atoms, 432 k-points, light settings) to 32 s (14 atoms, 432 k-points) on 16 vCPUs (AMD EPYC), summing to 5.9 min.", "r²SCAN relaxation, 7 runs (spin-polarised): from 12 s (7 atoms, 384 k-points, 7 steps) to 39 s (14 atoms, 210 k-points, 8 steps) on 16 vCPUs (AMD EPYC), summing to 2.6 min.", "r²SCAN single point with band energies, 2 runs (14 atoms, 432 k-points, spin-polarised): 32 s (bands at 14 k-points) and 48 s (bands at 486 k-points) on 16 vCPUs (AMD EPYC).", "Together these used 2.7 vCPU-hours."]}}